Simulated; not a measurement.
{"material": "amorphous Al₀.₈Sn₀.₂O₁.₃₇N₀.₁₅ on GaN", "family": "amorphous insulators on GaN and silicon carbide", "design": {"channel": "GaN", "host": "Al", "guest": "Sn", "share": 0.2, "nitrogen": 0.1}, "what": "one periodic stack of amorphous Al₀.₈Sn₀.₂O₁.₃₇N₀.₁₅ and GaN(0001), with two interfaces", "formula": "Al40Ga120Sn10H18N128O77", "method": "Quenched from the melt with the learned potential PET-MAD, and partly relaxed in r²SCAN with the channel's inner planes held. The barriers use this stack's line-up, HSE06 edges for the channel, and dielectric-dependent PBE0 edges for the vibrating glass. The channel is two mirrored halves, whose backs are capped with hydrogen and face each other across a gap.", "check_against_measurements": {"summary": "Barriers for holes were compared with 18 photoemission values from three groups, mostly of simple oxides on GaN. A change of insulator within one group's values was 0.63 eV off, against 1.03 eV for predicting no change, but among the metal oxides alone it was hardly better than predicting no change. Barriers for electrons failed the same check (1.6 eV off, no better than no change), and oxynitrides, the interface's own dipole and the other properties are unchecked.", "properties": {"barrier for holes": {"bar": "missed, with an error in a change of 0.63 eV, where 0.5 was allowed and predicting no change gives 1.03", "least_change_taken_as_resolved": "0.65 eV"}}, "failed": {"barrier for electrons": "an error in a change of 1.63 eV, against a bar of 0.50 and 1.60 for predicting no change"}}, "known_limit": "Against 12 measured cases on GaN and SiC, ten of this method's conduction edges were within about 0.8 eV, as often high as low. MgO's was about 3 eV too low, and that of an oxide of Al and Ti 1.5 eV too high. So a change in the barrier for electrons between insulators was no better than predicting none.", "caveats": ["By our own rule, a cell is partly crystallised if its cations' strongest Bragg peak is over half a perfect crystal's. Glassy ones have 0.15 to 0.4 of it, and some lie between.", "The hybrid's gaps of these glasses can miss those of real films by about 2 eV either way. Silica's is 9.9 eV against a measured 8.9 (Afanas'ev and Stesmans, 2000), and MgO's barriers on GaN are 2.3 eV for holes and 0.1 for electrons, against a measured 1.2 and 2.8 (Supardan and colleagues, 2019)."], "against_photoemission": "This very pair wasn't compared. In the check's Al₂O₃ on GaN, the insulator's conduction edge over the channel's valence edge is 0.13 eV above the median of 3 series of measurements (whose values span 0.8 eV), and the barrier for holes is within 0.1 eV of the median of 2 series of measurements (whose values span 0.8 eV). Nitrogen moves the valence edge, and this design may miss by another amount.", "quench_ps": 13.8, "partly_crystallised": false, "strongest_bragg_peak_of_the_cations": 0.16, "barriers_ev": {"electrons": 1.173, "holes": 0.527}, "r2scan_gap_at_one_k_point_ev": 1.408, "largest_force_left_ev_angstrom": 0.028, "structure_from_learned_potential": {"lattice_angstrom": [[9.567, 5.524, 0.0], [-9.567, 5.524, 0.0], [0.0, 0.0, 46.057]], "sites_fractional": [["Ga", 0.992, 0.4963, 0.6094], ["Ga", 0.1672, 0.835, 0.608], ["Ga", 0.9986, 0.9995, 0.6084], ["Ga", 0.1666, 0.3386, 0.6099], ["Ga", 0.331, 0.6685, 0.607], ["Ga", 0.3348, 0.1684, 0.6095], ["Ga", 0.4977, 0.5022, 0.6067], ["Ga", 0.6702, 0.8321, 0.6112], ["Ga", 0.5022, 0.998, 0.6075], ["Ga", 0.666, 0.3278, 0.6099], ["Ga", 0.8217, 0.6573, 0.6092], ["Ga", 0.8317, 0.162, 0.6104], ["N", 0.1605, 0.6649, 0.5956], ["N", 0.335, 0.0022, 0.5948], ["N", 0.1681, 0.1701, 0.5964], ["N", 0.3289, 0.5007, 0.5941], ["N", 0.5025, 0.8307, 0.595], ["N", 0.5003, 0.3335, 0.5961], ["N", 0.6644, 0.667, 0.5942], ["N", 0.834, 0.999, 0.5948], ["N", 0.6678, 0.1638, 0.5946], ["N", 0.8284, 0.4952, 0.5947], ["N", 0.9951, 0.828, 0.5966], ["N", 0.9979, 0.3321, 0.5958], ["Ga", 0.1652, 0.6659, 0.5527], ["Ga", 0.3341, 0.0008, 0.5525], ["Ga", 0.1671, 0.1676, 0.5532], ["Ga", 0.3323, 0.4996, 0.5522], ["Ga", 0.5015, 0.8331, 0.5527], ["Ga", 0.5006, 0.3331, 0.553], ["Ga", 0.6669, 0.6677, 0.5525], ["Ga", 0.8328, 0.9999, 0.5529], ["Ga", 0.6676, 0.1667, 0.5527], ["Ga", 0.8326, 0.4991, 0.5527], ["Ga", 0.9988, 0.8322, 0.5532], ["Ga", 0.9994, 0.3327, 0.5533], ["N", 0.0, 0.5, 0.5389], ["N", 0.1667, 0.8333, 0.5389], ["N", 0.0, 0.0, 0.5389], ["N", 0.1667, 0.3333, 0.5389], ["N", 0.3333, 0.6667, 0.5389], ["N", 0.3333, 0.1667, 0.5389], ["N", 0.5, 0.5, 0.5389], ["N", 0.6667, 0.8333, 0.5389], ["N", 0.5, 0.0, 0.5389], ["N", 0.6667, 0.3333, 0.5389], ["N", 0.8333, 0.6667, 0.5389], ["N", 0.8333, 0.1667, 0.5389], ["Ga", 0.0, 0.5, 0.4964], ["Ga", 0.1667, 0.8333, 0.4964], ["Ga", 0.0, 0.0, 0.4964], ["Ga", 0.1667, 0.3333, 0.4964], ["Ga", 0.3333, 0.6667, 0.4964], ["Ga", 0.3333, 0.1667, 0.4964], ["Ga", 0.5, 0.5, 0.4964], ["Ga", 0.6667, 0.8333, 0.4964], ["Ga", 0.5, 0.0, 0.4964], ["Ga", 0.6667, 0.3333, 0.4964], ["Ga", 0.8333, 0.6667, 0.4964], ["Ga", 0.8333, 0.1667, 0.4964], ["N", 0.1667, 0.6667, 0.4825], ["N", 0.3333, 1.0, 0.4825], ["N", 0.1667, 0.1667, 0.4825], ["N", 0.3333, 0.5, 0.4825], ["N", 0.5, 0.8333, 0.4825], ["N", 0.5, 0.3333, 0.4825], ["N", 0.6667, 0.6667, 0.4825], ["N", 0.8333, 1.0, 0.4825], ["N", 0.6667, 0.1667, 0.4825], ["N", 0.8333, 0.5, 0.4825], ["N", 0.0, 0.8333, 0.4825], ["N", 1.0, 0.3333, 0.4825], ["Ga", 0.1667, 0.6667, 0.44], ["Ga", 0.3333, 1.0, 0.44], ["Ga", 0.1667, 0.1667, 0.44], ["Ga", 0.3333, 0.5, 0.44], ["Ga", 0.5, 0.8333, 0.44], ["Ga", 0.5, 0.3333, 0.44], ["Ga", 0.6667, 0.6667, 0.44], ["Ga", 0.8333, 1.0, 0.44], ["Ga", 0.6667, 0.1667, 0.44], ["Ga", 0.8333, 0.5, 0.44], ["Ga", 0.0, 0.8333, 0.44], ["Ga", 1.0, 0.3333, 0.44], ["N", 0.0, 0.5, 0.4261], ["N", 0.1667, 0.8333, 0.4261], ["N", 0.0, 0.0, 0.4261], ["N", 0.1667, 0.3333, 0.4261], ["N", 0.3333, 0.6667, 0.4261], ["N", 0.3333, 0.1667, 0.4261], ["N", 0.5, 0.5, 0.4261], ["N", 0.6667, 0.8333, 0.4261], ["N", 0.5, 0.0, 0.4261], ["N", 0.6667, 0.3333, 0.4261], ["N", 0.8333, 0.6667, 0.4261], ["N", 0.8333, 0.1667, 0.4261], ["Ga", 0.0, 0.5, 0.3836], ["Ga", 0.1667, 0.8333, 0.3836], ["Ga", 0.0, 0.0, 0.3836], ["Ga", 0.1667, 0.3333, 0.3836], ["Ga", 0.3333, 0.6667, 0.3836], ["Ga", 0.3333, 0.1667, 0.3836], ["Ga", 0.5, 0.5, 0.3836], ["Ga", 0.6667, 0.8333, 0.3836], ["Ga", 0.5, 0.0, 0.3836], ["Ga", 0.6667, 0.3333, 0.3836], ["Ga", 0.8333, 0.6667, 0.3836], ["Ga", 0.8333, 0.1667, 0.3836], ["N", 0.1667, 0.6667, 0.3697], ["N", 0.3333, 1.0, 0.3697], ["N", 0.1667, 0.1667, 0.3697], ["N", 0.3333, 0.5, 0.3697], ["N", 0.5, 0.8333, 0.3697], ["N", 0.5, 0.3333, 0.3697], ["N", 0.6667, 0.6667, 0.3697], ["N", 0.8333, 1.0, 0.3697], ["N", 0.6667, 0.1667, 0.3697], ["N", 0.8333, 0.5, 0.3697], ["N", 0.0, 0.8333, 0.3697], ["N", 1.0, 0.3333, 0.3697], ["H", 0.3333, 1.0, 0.3476], ["H", 0.1667, 0.1667, 0.3476], ["H", 0.3333, 0.5, 0.3476], ["H", 0.5, 0.8333, 0.3476], ["H", 0.6667, 0.6667, 0.3476], ["H", 0.6667, 0.1667, 0.3476], ["H", 0.8333, 0.5, 0.3476], ["H", 0.0, 0.8333, 0.3476], ["H", 1.0, 0.3333, 0.3476], ["Ga", 0.0044, 0.5046, 0.0015], ["Ga", 0.1695, 0.8335, 0.001], ["Ga", 0.0079, 0.0025, 0.001], ["Ga", 0.1728, 0.3366, 0.9995], ["Ga", 0.3392, 0.6681, 0.9976], ["Ga", 0.339, 0.1668, 0.9991], ["Ga", 0.5059, 0.4998, 0.9982], ["Ga", 0.6718, 0.838, 0.0001], ["Ga", 0.4995, 0.9969, 0.0025], ["Ga", 0.6665, 0.3297, 0.9997], ["Ga", 0.83, 0.668, 0.9979], ["Ga", 0.8393, 0.1706, 0.003], ["N", 0.1728, 0.6687, 0.014], ["N", 0.334, 0.9979, 0.015], ["N", 0.1712, 0.17, 0.0137], ["N", 0.3386, 0.5022, 0.0129], ["N", 0.5027, 0.8305, 0.0142], ["N", 0.504, 0.3335, 0.0141], ["N", 0.6677, 0.6693, 0.0139], ["N", 0.8403, 0.0031, 0.0141], ["N", 0.6693, 0.1663, 0.015], ["N", 0.8333, 0.5015, 0.012], ["N", 0.0, 0.8305, 0.0137], ["N", 0.0065, 0.3382, 0.0146], ["Ga", 0.1686, 0.6675, 0.0563], ["Ga", 0.3332, 0.0001, 0.0568], ["Ga", 0.1678, 0.1676, 0.0561], ["Ga", 0.3346, 0.5008, 0.0555], ["Ga", 0.5, 0.8319, 0.0564], ["Ga", 0.5002, 0.3335, 0.0561], ["Ga", 0.6664, 0.6664, 0.0559], ["Ga", 0.834, 0.9997, 0.0567], ["Ga", 0.6667, 0.1671, 0.057], ["Ga", 0.8327, 0.5004, 0.0557], ["Ga", 0.9995, 0.8322, 0.0562], ["Ga", 0.0018, 0.3344, 0.0568], ["N", 0.0, 0.5, 0.0703], ["N", 0.1667, 0.8333, 0.0703], ["N", 0.0, 0.0, 0.0703], ["N", 0.1667, 0.3333, 0.0703], ["N", 0.3333, 0.6667, 0.0703], ["N", 0.3333, 0.1667, 0.0703], ["N", 0.5, 0.5, 0.0703], ["N", 0.6667, 0.8333, 0.0703], ["N", 0.5, 0.0, 0.0703], ["N", 0.6667, 0.3333, 0.0703], ["N", 0.8333, 0.6667, 0.0703], ["N", 0.8333, 0.1667, 0.0703], ["Ga", 0.0, 0.5, 0.1128], ["Ga", 0.1667, 0.8333, 0.1128], ["Ga", 0.0, 0.0, 0.1128], ["Ga", 0.1667, 0.3333, 0.1128], ["Ga", 0.3333, 0.6667, 0.1128], ["Ga", 0.3333, 0.1667, 0.1128], ["Ga", 0.5, 0.5, 0.1128], ["Ga", 0.6667, 0.8333, 0.1128], ["Ga", 0.5, 0.0, 0.1128], ["Ga", 0.6667, 0.3333, 0.1128], ["Ga", 0.8333, 0.6667, 0.1128], ["Ga", 0.8333, 0.1667, 0.1128], ["N", 0.1667, 0.6667, 0.1267], ["N", 0.3333, 1.0, 0.1267], ["N", 0.1667, 0.1667, 0.1267], ["N", 0.3333, 0.5, 0.1267], ["N", 0.5, 0.8333, 0.1267], ["N", 0.5, 0.3333, 0.1267], ["N", 0.6667, 0.6667, 0.1267], ["N", 0.8333, 1.0, 0.1267], ["N", 0.6667, 0.1667, 0.1267], ["N", 0.8333, 0.5, 0.1267], ["N", 0.0, 0.8333, 0.1267], ["N", 1.0, 0.3333, 0.1267], ["Ga", 0.1667, 0.6667, 0.1692], ["Ga", 0.3333, 1.0, 0.1692], ["Ga", 0.1667, 0.1667, 0.1692], ["Ga", 0.3333, 0.5, 0.1692], ["Ga", 0.5, 0.8333, 0.1692], ["Ga", 0.5, 0.3333, 0.1692], ["Ga", 0.6667, 0.6667, 0.1692], ["Ga", 0.8333, 1.0, 0.1692], ["Ga", 0.6667, 0.1667, 0.1692], ["Ga", 0.8333, 0.5, 0.1692], ["Ga", 0.0, 0.8333, 0.1692], ["Ga", 1.0, 0.3333, 0.1692], ["N", 0.0, 0.5, 0.1831], ["N", 0.1667, 0.8333, 0.1831], ["N", 0.0, 0.0, 0.1831], ["N", 0.1667, 0.3333, 0.1831], ["N", 0.3333, 0.6667, 0.1831], ["N", 0.3333, 0.1667, 0.1831], ["N", 0.5, 0.5, 0.1831], ["N", 0.6667, 0.8333, 0.1831], ["N", 0.5, 0.0, 0.1831], ["N", 0.6667, 0.3333, 0.1831], ["N", 0.8333, 0.6667, 0.1831], ["N", 0.8333, 0.1667, 0.1831], ["Ga", 0.0, 0.5, 0.2256], ["Ga", 0.1667, 0.8333, 0.2256], ["Ga", 0.0, 0.0, 0.2256], ["Ga", 0.1667, 0.3333, 0.2256], ["Ga", 0.3333, 0.6667, 0.2256], ["Ga", 0.3333, 0.1667, 0.2256], ["Ga", 0.5, 0.5, 0.2256], ["Ga", 0.6667, 0.8333, 0.2256], ["Ga", 0.5, 0.0, 0.2256], ["Ga", 0.6667, 0.3333, 0.2256], ["Ga", 0.8333, 0.6667, 0.2256], ["Ga", 0.8333, 0.1667, 0.2256], ["N", 0.1667, 0.6667, 0.2395], ["N", 0.3333, 1.0, 0.2395], ["N", 0.1667, 0.1667, 0.2395], ["N", 0.3333, 0.5, 0.2395], ["N", 0.5, 0.8333, 0.2395], ["N", 0.5, 0.3333, 0.2395], ["N", 0.6667, 0.6667, 0.2395], ["N", 0.8333, 1.0, 0.2395], ["N", 0.6667, 0.1667, 0.2395], ["N", 0.8333, 0.5, 0.2395], ["N", 0.0, 0.8333, 0.2395], ["N", 1.0, 0.3333, 0.2395], ["H", 0.3333, 1.0, 0.2616], ["H", 0.1667, 0.1667, 0.2616], ["H", 0.3333, 0.5, 0.2616], ["H", 0.5, 0.8333, 0.2616], ["H", 0.6667, 0.6667, 0.2616], ["H", 0.6667, 0.1667, 0.2616], ["H", 0.8333, 0.5, 0.2616], ["H", 0.0, 0.8333, 0.2616], ["H", 1.0, 0.3333, 0.2616], ["N", 0.5651, 0.8896, 0.7463], ["O", 0.704, 0.8732, 0.9596], ["O", 0.4483, 0.0416, 0.7515], ["O", 0.0062, 0.3579, 0.8595], ["O", 0.6668, 0.0369, 0.7003], ["O", 0.2156, 0.7666, 0.7553], ["O", 0.6628, 0.0587, 0.9169], ["Al", 0.6025, 0.5818, 0.6749], ["Al", 0.3172, 0.9308, 0.8259], ["O", 0.9257, 0.0715, 0.8888], ["Al", 0.8656, 0.8997, 0.8786], ["O", 0.1662, 0.0793, 0.8144], ["Al", 0.0434, 0.3157, 0.824], ["O", 0.9244, 0.6031, 0.785], ["N", 0.4656, 0.6167, 0.6932], ["N", 0.8346, 0.1529, 0.6518], ["Al", 0.5925, 0.6186, 0.8376], ["O", 0.2222, 0.3565, 0.84], ["O", 0.2391, 0.65, 0.8575], ["Al", 0.5587, 0.0663, 0.8855], ["Al", 0.5712, 0.1739, 0.8229], ["Al", 0.1094, 0.6681, 0.7846], ["Al", 0.9879, 0.3296, 0.6639], ["Al", 0.9133, 0.3678, 0.7281], ["O", 0.7175, 0.8388, 0.6494], ["Sn", 0.1416, 0.8035, 0.7207], ["O", 0.1786, 0.5642, 0.8006], ["Sn", 0.3521, 0.1542, 0.7656], ["O", 0.9011, 0.3506, 0.8096], ["O", 0.4085, 0.3206, 0.7971], ["O", 0.6321, 0.2669, 0.6485], ["O", 0.8801, 0.9943, 0.7546], ["O", 0.4058, 0.0846, 0.8033], ["O", 0.2042, 0.8728, 0.6483], ["Al", 0.7782, 0.2388, 0.7834], ["Al", 0.6771, 0.1505, 0.9487], ["Al", 0.6629, 0.6173, 0.9292], ["Al", 0.1671, 0.4549, 0.7697], ["Al", 0.3189, 0.3718, 0.875], ["O", 0.5157, 0.3301, 0.7478], ["O", 0.5342, 0.9958, 0.9635], ["O", 0.8047, 0.6914, 0.9585], ["Sn", 0.023, 0.0658, 0.7871], ["Al", 0.4895, 0.2454, 0.6717], ["O", 0.4858, 0.0392, 0.8495], ["Al", 0.1666, 0.0035, 0.6634], ["Al", 0.8527, 0.8632, 0.9453], ["O", 0.912, 0.6396, 0.846], ["Al", 0.851, 0.9939, 0.6654], ["N", 0.5109, 0.486, 0.9575], ["N", 0.3365, 0.6774, 0.9549], ["O", 0.3253, 0.1596, 0.6515], ["O", 0.7454, 0.6225, 0.6999], ["Al", 0.1658, 0.6751, 0.9449], ["Al", 0.2609, 0.7836, 0.882], ["Al", 0.0064, 0.9767, 0.7275], ["O", 0.2337, 0.9003, 0.8611], ["O", 0.9463, 0.459, 0.6492], ["O", 0.0161, 0.9813, 0.9603], ["O", 0.006, 0.9136, 0.8579], ["Sn", 0.5261, 0.845, 0.9339], ["N", 0.3324, 0.1395, 0.9597], ["O", 0.1334, 0.9651, 0.7], ["O", 0.3003, 0.1987, 0.8621], ["Al", 0.7699, 0.0277, 0.7306], ["O", 0.3324, 0.5336, 0.7547], ["Al", 0.0024, 0.3505, 0.9473], ["O", 0.7906, 0.4188, 0.7136], ["O", 0.0373, 0.4773, 0.753], ["O", 0.9119, 0.8394, 0.7979], ["Al", 0.3391, 0.8389, 0.6629], ["O", 0.7182, 0.8252, 0.8514], ["Al", 0.3378, 0.5393, 0.6636], ["O", 0.6508, 0.2908, 0.9592], ["O", 0.657, 0.3299, 0.8471], ["Al", 0.6477, 0.4591, 0.7233], ["Al", 0.6498, 0.1193, 0.6678], ["Al", 0.9998, 0.8058, 0.8282], ["O", 0.6536, 0.474, 0.91], ["O", 0.9932, 0.3341, 0.7003], ["O", 0.5353, 0.6749, 0.918], ["O", 0.6683, 0.5512, 0.8125], ["O", 0.8489, 0.209, 0.9629], ["O", 0.1462, 0.8091, 0.8103], ["Al", 0.2827, 0.2479, 0.8251], ["Al", 0.179, 0.02, 0.8731], ["O", 0.03, 0.5156, 0.9608], ["Sn", 0.8158, 0.479, 0.8208], ["O", 0.1682, 0.388, 0.6503], ["O", 0.6927, 0.5722, 0.7565], ["O", 0.3421, 0.8553, 0.701], ["O", 0.1429, 0.6515, 0.9068], ["Al", 0.9, 0.2113, 0.8838], ["O", 0.426, 0.8832, 0.8993], ["O", 0.5136, 0.1312, 0.693], ["O", 0.2543, 0.4723, 0.8955], ["O", 0.3903, 0.8341, 0.8078], ["O", 0.7586, 0.5884, 0.6465], ["O", 0.8858, 0.9972, 0.7028], ["O", 0.3183, 0.6794, 0.648], ["O", 0.3596, 0.3398, 0.9114], ["O", 0.1642, 0.8252, 0.9595], ["Al", 0.1172, 0.498, 0.8837], ["O", 0.0584, 0.6626, 0.6904], ["O", 0.8058, 0.7942, 0.9102], ["O", 0.6691, 0.321, 0.7918], ["O", 0.9718, 0.3489, 0.9107], ["O", 0.1601, 0.3562, 0.9587], ["O", 0.4701, 0.6473, 0.8226], ["O", 0.1006, 0.2928, 0.7878], ["O", 0.534, 0.2108, 0.899], ["Al", 0.178, 0.9914, 0.945], ["Sn", 0.4582, 0.6912, 0.7314], ["Al", 0.3252, 0.6626, 0.8235], ["Al", 0.5014, 0.9999, 0.718], ["Al", 0.58, 0.4319, 0.7819], ["Sn", 0.727, 0.9983, 0.8327], ["O", 0.9673, 0.8005, 0.7392], ["N", 0.1561, 0.09, 0.7524], ["Al", 0.8593, 0.709, 0.7696], ["Sn", 0.486, 0.2974, 0.9366], ["O", 0.5391, 0.4006, 0.6893], ["O", 0.4715, 0.519, 0.6453], ["Sn", 0.3504, 0.4984, 0.9351], ["O", 0.9276, 0.1145, 0.8217], ["O", 0.8066, 0.2035, 0.7475], ["O", 0.5065, 0.47, 0.8623], ["O", 0.0166, 0.0074, 0.6493], ["O", 0.5025, 0.9736, 0.6478], ["Al", 0.4936, 0.9456, 0.7783], ["N", 0.6505, 0.0723, 0.8014], ["Al", 0.5856, 0.3719, 0.878], ["O", 0.1574, 0.9799, 0.909], ["O", 0.7321, 0.122, 0.8654], ["Sn", 0.8642, 0.5528, 0.6783]]}, "structure_after_r2scan": {"lattice_angstrom": [[9.567, 5.524, 0.0], [-9.567, 5.524, 0.0], [0.0, 0.0, 46.057]], "sites_fractional": [["Ga", 0.9914, 0.4967, 0.6096], ["Ga", 0.1664, 0.8354, 0.6082], ["Ga", 0.9979, 0.9997, 0.6085], ["Ga", 0.1661, 0.3391, 0.61], ["Ga", 0.3307, 0.6689, 0.6073], ["Ga", 0.3341, 0.1685, 0.6097], ["Ga", 0.4977, 0.5031, 0.6072], ["Ga", 0.67, 0.8325, 0.6112], ["Ga", 0.5013, 0.9981, 0.6077], ["Ga", 0.6655, 0.3281, 0.6104], ["Ga", 0.8215, 0.6572, 0.6093], ["Ga", 0.8308, 0.1619, 0.6104], ["N", 0.1602, 0.6654, 0.5957], ["N", 0.3343, 0.0024, 0.5948], ["N", 0.1676, 0.1704, 0.5964], ["N", 0.3287, 0.5013, 0.5942], ["N", 0.5018, 0.8311, 0.5951], ["N", 0.4999, 0.334, 0.5963], ["N", 0.6643, 0.6673, 0.5943], ["N", 0.8339, 0.9993, 0.5947], ["N", 0.6668, 0.1642, 0.5947], ["N", 0.8277, 0.4947, 0.5947], ["N", 0.995, 0.8287, 0.5966], ["N", 0.9976, 0.3326, 0.5958], ["Ga", 0.1651, 0.6659, 0.5529], ["Ga", 0.3341, 0.0009, 0.5526], ["Ga", 0.167, 0.1678, 0.5533], ["Ga", 0.3323, 0.4998, 0.5523], ["Ga", 0.5015, 0.8331, 0.5529], ["Ga", 0.5006, 0.3333, 0.5533], ["Ga", 0.6669, 0.6678, 0.5526], ["Ga", 0.8328, 1.0, 0.5529], ["Ga", 0.6675, 0.1667, 0.5529], ["Ga", 0.8324, 0.499, 0.5528], ["Ga", 0.9986, 0.8322, 0.5533], ["Ga", 0.9994, 0.3329, 0.5534], ["N", 0.0, 0.5, 0.5389], ["N", 0.1667, 0.8333, 0.5389], ["N", 0.0, 0.0, 0.5389], ["N", 0.1667, 0.3333, 0.5389], ["N", 0.3333, 0.6667, 0.5389], ["N", 0.3333, 0.1667, 0.5389], ["N", 0.5, 0.5, 0.5389], ["N", 0.6667, 0.8333, 0.5389], ["N", 0.5, 0.0, 0.5389], ["N", 0.6667, 0.3333, 0.5389], ["N", 0.8333, 0.6667, 0.5389], ["N", 0.8333, 0.1667, 0.5389], ["Ga", 0.0, 0.5, 0.4964], ["Ga", 0.1667, 0.8333, 0.4964], ["Ga", 0.0, 0.0, 0.4964], ["Ga", 0.1667, 0.3333, 0.4964], ["Ga", 0.3333, 0.6667, 0.4964], ["Ga", 0.3333, 0.1667, 0.4964], ["Ga", 0.5, 0.5, 0.4964], ["Ga", 0.6667, 0.8333, 0.4964], ["Ga", 0.5, 0.0, 0.4964], ["Ga", 0.6667, 0.3333, 0.4964], ["Ga", 0.8333, 0.6667, 0.4964], ["Ga", 0.8333, 0.1667, 0.4964], ["N", 0.1667, 0.6667, 0.4825], ["N", 0.3333, 1.0, 0.4825], ["N", 0.1667, 0.1667, 0.4825], ["N", 0.3333, 0.5, 0.4825], ["N", 0.5, 0.8333, 0.4825], ["N", 0.5, 0.3333, 0.4825], ["N", 0.6667, 0.6667, 0.4825], ["N", 0.8333, 1.0, 0.4825], ["N", 0.6667, 0.1667, 0.4825], ["N", 0.8333, 0.5, 0.4825], ["N", 0.0, 0.8333, 0.4825], ["N", 1.0, 0.3333, 0.4825], ["Ga", 0.1667, 0.6667, 0.44], ["Ga", 0.3333, 1.0, 0.44], ["Ga", 0.1667, 0.1667, 0.44], ["Ga", 0.3333, 0.5, 0.44], ["Ga", 0.5, 0.8333, 0.44], ["Ga", 0.5, 0.3333, 0.44], ["Ga", 0.6667, 0.6667, 0.44], ["Ga", 0.8333, 1.0, 0.44], ["Ga", 0.6667, 0.1667, 0.44], ["Ga", 0.8333, 0.5, 0.44], ["Ga", 0.0, 0.8333, 0.44], ["Ga", 1.0, 0.3333, 0.44], ["N", 0.0, 0.5, 0.4261], ["N", 0.1667, 0.8333, 0.4261], ["N", 0.0, 0.0, 0.4261], ["N", 0.1667, 0.3333, 0.4261], ["N", 0.3333, 0.6667, 0.4261], ["N", 0.3333, 0.1667, 0.4261], ["N", 0.5, 0.5, 0.4261], ["N", 0.6667, 0.8333, 0.4261], ["N", 0.5, 0.0, 0.4261], ["N", 0.6667, 0.3333, 0.4261], ["N", 0.8333, 0.6667, 0.4261], ["N", 0.8333, 0.1667, 0.4261], ["Ga", 0.0, 0.5, 0.3836], ["Ga", 0.1667, 0.8333, 0.3836], ["Ga", 0.0, 0.0, 0.3836], ["Ga", 0.1667, 0.3333, 0.3836], ["Ga", 0.3333, 0.6667, 0.3836], ["Ga", 0.3333, 0.1667, 0.3836], ["Ga", 0.5, 0.5, 0.3836], ["Ga", 0.6667, 0.8333, 0.3836], ["Ga", 0.5, 0.0, 0.3836], ["Ga", 0.6667, 0.3333, 0.3836], ["Ga", 0.8333, 0.6667, 0.3836], ["Ga", 0.8333, 0.1667, 0.3836], ["N", 0.1667, 0.6667, 0.3697], ["N", 0.3333, 1.0, 0.3697], ["N", 0.1667, 0.1667, 0.3697], ["N", 0.3333, 0.5, 0.3697], ["N", 0.5, 0.8333, 0.3697], ["N", 0.5, 0.3333, 0.3697], ["N", 0.6667, 0.6667, 0.3697], ["N", 0.8333, 1.0, 0.3697], ["N", 0.6667, 0.1667, 0.3697], ["N", 0.8333, 0.5, 0.3697], ["N", 0.0, 0.8333, 0.3697], ["N", 1.0, 0.3333, 0.3697], ["H", 0.3333, 1.0, 0.3476], ["H", 0.1667, 0.1667, 0.3476], ["H", 0.3333, 0.5, 0.3476], ["H", 0.5, 0.8333, 0.3476], ["H", 0.6667, 0.6667, 0.3476], ["H", 0.6667, 0.1667, 0.3476], ["H", 0.8333, 0.5, 0.3476], ["H", 0.0, 0.8333, 0.3476], ["H", 1.0, 0.3333, 0.3476], ["Ga", 0.003, 0.5049, 0.0014], ["Ga", 0.1681, 0.8338, 0.0009], ["Ga", 0.0063, 0.0026, 0.001], ["Ga", 0.1709, 0.3367, 0.9995], ["Ga", 0.3375, 0.6683, 0.9976], ["Ga", 0.3377, 0.167, 0.9989], ["Ga", 0.5043, 0.5, 0.9982], ["Ga", 0.6704, 0.8381, 0.0], ["Ga", 0.4985, 0.9971, 0.0026], ["Ga", 0.6649, 0.3298, 0.9996], ["Ga", 0.8287, 0.6686, 0.9979], ["Ga", 0.8377, 0.1707, 0.0029], ["N", 0.1715, 0.6691, 0.0139], ["N", 0.333, 0.998, 0.015], ["N", 0.1699, 0.1703, 0.0136], ["N", 0.337, 0.5023, 0.0128], ["N", 0.5017, 0.8307, 0.0142], ["N", 0.5028, 0.3338, 0.0141], ["N", 0.6664, 0.6696, 0.0139], ["N", 0.839, 0.0034, 0.014], ["N", 0.6682, 0.1668, 0.015], ["N", 0.8321, 0.5018, 0.012], ["N", 0.999, 0.8309, 0.0137], ["N", 0.005, 0.3384, 0.0146], ["Ga", 0.1685, 0.6676, 0.0563], ["Ga", 0.333, 0.0, 0.0567], ["Ga", 0.1676, 0.1677, 0.0561], ["Ga", 0.3344, 0.5008, 0.0554], ["Ga", 0.4999, 0.8319, 0.0564], ["Ga", 0.5001, 0.3335, 0.056], ["Ga", 0.6662, 0.6666, 0.0559], ["Ga", 0.8339, 0.9998, 0.0566], ["Ga", 0.6665, 0.1671, 0.057], ["Ga", 0.8325, 0.5005, 0.0556], ["Ga", 0.9994, 0.8322, 0.0561], ["Ga", 0.0017, 0.3344, 0.0568], ["N", 0.0, 0.5, 0.0703], ["N", 0.1667, 0.8333, 0.0703], ["N", 0.0, 0.0, 0.0703], ["N", 0.1667, 0.3333, 0.0703], ["N", 0.3333, 0.6667, 0.0703], ["N", 0.3333, 0.1667, 0.0703], ["N", 0.5, 0.5, 0.0703], ["N", 0.6667, 0.8333, 0.0703], ["N", 0.5, 0.0, 0.0703], ["N", 0.6667, 0.3333, 0.0703], ["N", 0.8333, 0.6667, 0.0703], ["N", 0.8333, 0.1667, 0.0703], ["Ga", 0.0, 0.5, 0.1128], ["Ga", 0.1667, 0.8333, 0.1128], ["Ga", 0.0, 0.0, 0.1128], ["Ga", 0.1667, 0.3333, 0.1128], ["Ga", 0.3333, 0.6667, 0.1128], ["Ga", 0.3333, 0.1667, 0.1128], ["Ga", 0.5, 0.5, 0.1128], ["Ga", 0.6667, 0.8333, 0.1128], ["Ga", 0.5, 0.0, 0.1128], ["Ga", 0.6667, 0.3333, 0.1128], ["Ga", 0.8333, 0.6667, 0.1128], ["Ga", 0.8333, 0.1667, 0.1128], ["N", 0.1667, 0.6667, 0.1267], ["N", 0.3333, 1.0, 0.1267], ["N", 0.1667, 0.1667, 0.1267], ["N", 0.3333, 0.5, 0.1267], ["N", 0.5, 0.8333, 0.1267], ["N", 0.5, 0.3333, 0.1267], ["N", 0.6667, 0.6667, 0.1267], ["N", 0.8333, 1.0, 0.1267], ["N", 0.6667, 0.1667, 0.1267], ["N", 0.8333, 0.5, 0.1267], ["N", 0.0, 0.8333, 0.1267], ["N", 1.0, 0.3333, 0.1267], ["Ga", 0.1667, 0.6667, 0.1692], ["Ga", 0.3333, 1.0, 0.1692], ["Ga", 0.1667, 0.1667, 0.1692], ["Ga", 0.3333, 0.5, 0.1692], ["Ga", 0.5, 0.8333, 0.1692], ["Ga", 0.5, 0.3333, 0.1692], ["Ga", 0.6667, 0.6667, 0.1692], ["Ga", 0.8333, 1.0, 0.1692], ["Ga", 0.6667, 0.1667, 0.1692], ["Ga", 0.8333, 0.5, 0.1692], ["Ga", 0.0, 0.8333, 0.1692], ["Ga", 1.0, 0.3333, 0.1692], ["N", 0.0, 0.5, 0.1831], ["N", 0.1667, 0.8333, 0.1831], ["N", 0.0, 0.0, 0.1831], ["N", 0.1667, 0.3333, 0.1831], ["N", 0.3333, 0.6667, 0.1831], ["N", 0.3333, 0.1667, 0.1831], ["N", 0.5, 0.5, 0.1831], ["N", 0.6667, 0.8333, 0.1831], ["N", 0.5, 0.0, 0.1831], ["N", 0.6667, 0.3333, 0.1831], ["N", 0.8333, 0.6667, 0.1831], ["N", 0.8333, 0.1667, 0.1831], ["Ga", 0.0, 0.5, 0.2256], ["Ga", 0.1667, 0.8333, 0.2256], ["Ga", 0.0, 0.0, 0.2256], ["Ga", 0.1667, 0.3333, 0.2256], ["Ga", 0.3333, 0.6667, 0.2256], ["Ga", 0.3333, 0.1667, 0.2256], ["Ga", 0.5, 0.5, 0.2256], ["Ga", 0.6667, 0.8333, 0.2256], ["Ga", 0.5, 0.0, 0.2256], ["Ga", 0.6667, 0.3333, 0.2256], ["Ga", 0.8333, 0.6667, 0.2256], ["Ga", 0.8333, 0.1667, 0.2256], ["N", 0.1667, 0.6667, 0.2395], ["N", 0.3333, 1.0, 0.2395], ["N", 0.1667, 0.1667, 0.2395], ["N", 0.3333, 0.5, 0.2395], ["N", 0.5, 0.8333, 0.2395], ["N", 0.5, 0.3333, 0.2395], ["N", 0.6667, 0.6667, 0.2395], ["N", 0.8333, 1.0, 0.2395], ["N", 0.6667, 0.1667, 0.2395], ["N", 0.8333, 0.5, 0.2395], ["N", 0.0, 0.8333, 0.2395], ["N", 1.0, 0.3333, 0.2395], ["H", 0.3333, 1.0, 0.2616], ["H", 0.1667, 0.1667, 0.2616], ["H", 0.3333, 0.5, 0.2616], ["H", 0.5, 0.8333, 0.2616], ["H", 0.6667, 0.6667, 0.2616], ["H", 0.6667, 0.1667, 0.2616], ["H", 0.8333, 0.5, 0.2616], ["H", 0.0, 0.8333, 0.2616], ["H", 1.0, 0.3333, 0.2616], ["N", 0.5604, 0.8883, 0.7462], ["O", 0.701, 0.8729, 0.9595], ["O", 0.4425, 0.0395, 0.7517], ["O", 0.0008, 0.3559, 0.8596], ["O", 0.6632, 0.0358, 0.7003], ["O", 0.2103, 0.7627, 0.7552], ["O", 0.6589, 0.0587, 0.9168], ["Al", 0.594, 0.5789, 0.6761], ["Al", 0.313, 0.9308, 0.826], ["O", 0.9193, 0.0692, 0.8893], ["Al", 0.8604, 0.8984, 0.8786], ["O", 0.1602, 0.0787, 0.815], ["Al", 0.0368, 0.3124, 0.8242], ["O", 0.9209, 0.6036, 0.7851], ["N", 0.4579, 0.6134, 0.6941], ["N", 0.8332, 0.1529, 0.6518], ["Al", 0.587, 0.6174, 0.8376], ["O", 0.2172, 0.3555, 0.8403], ["O", 0.235, 0.6491, 0.8574], ["Al", 0.5547, 0.0664, 0.8855], ["Al", 0.5663, 0.1732, 0.8229], ["Al", 0.1058, 0.6708, 0.7851], ["Al", 0.9855, 0.3301, 0.6638], ["Al", 0.9072, 0.3637, 0.728], ["O", 0.7161, 0.8416, 0.6494], ["Sn", 0.138, 0.8051, 0.7212], ["O", 0.1725, 0.5646, 0.8007], ["Sn", 0.3472, 0.154, 0.7659], ["O", 0.8959, 0.3485, 0.8097], ["O", 0.4033, 0.3209, 0.7972], ["O", 0.6303, 0.2661, 0.649], ["O", 0.8758, 0.9945, 0.7548], ["O", 0.4004, 0.0856, 0.8037], ["O", 0.2026, 0.8737, 0.6484], ["Al", 0.7737, 0.2381, 0.7834], ["Al", 0.6741, 0.1509, 0.9485], ["Al", 0.6606, 0.6177, 0.929], ["Al", 0.1593, 0.4533, 0.7701], ["Al", 0.3136, 0.3706, 0.8751], ["O", 0.5108, 0.3293, 0.7478], ["O", 0.5329, 0.996, 0.9637], ["O", 0.8012, 0.6917, 0.9586], ["Sn", 0.0181, 0.0647, 0.7874], ["Al", 0.487, 0.244, 0.6721], ["O", 0.4817, 0.0375, 0.8495], ["Al", 0.1649, 0.0041, 0.6637], ["Al", 0.8498, 0.8632, 0.9451], ["O", 0.9093, 0.6376, 0.8461], ["Al", 0.8499, 0.995, 0.6656], ["N", 0.5077, 0.4863, 0.9575], ["N", 0.334, 0.6784, 0.955], ["O", 0.3237, 0.1595, 0.6516], ["O", 0.7391, 0.621, 0.7002], ["Al", 0.1636, 0.6756, 0.9447], ["Al", 0.2573, 0.7828, 0.8819], ["Al", 0.0024, 0.9774, 0.7278], ["O", 0.2298, 0.8998, 0.8612], ["O", 0.945, 0.4599, 0.6493], ["O", 0.0129, 0.9806, 0.9604], ["O", 0.0001, 0.9106, 0.8581], ["Sn", 0.5226, 0.8456, 0.9338], ["N", 0.329, 0.1396, 0.9596], ["O", 0.1314, 0.966, 0.7002], ["O", 0.2951, 0.1978, 0.8624], ["Al", 0.7643, 0.025, 0.7307], ["O", 0.326, 0.5343, 0.7555], ["Al", 0.9992, 0.3507, 0.9472], ["O", 0.7862, 0.4177, 0.7136], ["O", 0.0294, 0.4718, 0.7529], ["O", 0.9057, 0.8375, 0.7981], ["Al", 0.3368, 0.8393, 0.6632], ["O", 0.7131, 0.8236, 0.8516], ["Al", 0.3346, 0.5396, 0.664], ["O", 0.6467, 0.2902, 0.9592], ["O", 0.6517, 0.3286, 0.8472], ["Al", 0.6434, 0.4583, 0.7237], ["Al", 0.6465, 0.118, 0.6681], ["Al", 0.9935, 0.8038, 0.8282], ["O", 0.6488, 0.4732, 0.9099], ["O", 0.9882, 0.3332, 0.7], ["O", 0.532, 0.6757, 0.9181], ["O", 0.6637, 0.5501, 0.8128], ["O", 0.8458, 0.2098, 0.9629], ["O", 0.1415, 0.8112, 0.8104], ["Al", 0.278, 0.2471, 0.8253], ["Al", 0.1735, 0.0186, 0.873], ["O", 0.0283, 0.5161, 0.9608], ["Sn", 0.8115, 0.4774, 0.8208], ["O", 0.1663, 0.3885, 0.6502], ["O", 0.6882, 0.5719, 0.7567], ["O", 0.3384, 0.8525, 0.7013], ["O", 0.14, 0.651, 0.9068], ["Al", 0.8953, 0.2099, 0.884], ["O", 0.4221, 0.8827, 0.8993], ["O", 0.5079, 0.1276, 0.6931], ["O", 0.249, 0.4712, 0.8955], ["O", 0.3843, 0.8333, 0.8074], ["O", 0.7598, 0.5897, 0.6465], ["O", 0.8827, 0.9973, 0.703], ["O", 0.3166, 0.6803, 0.6482], ["O", 0.3544, 0.339, 0.9115], ["O", 0.1619, 0.8254, 0.9595], ["Al", 0.1124, 0.4972, 0.8834], ["O", 0.0538, 0.6659, 0.6905], ["O", 0.8016, 0.7923, 0.9102], ["O", 0.6648, 0.3206, 0.7918], ["O", 0.9667, 0.3477, 0.9107], ["O", 0.1571, 0.3574, 0.9589], ["O", 0.4666, 0.6491, 0.8227], ["O", 0.0951, 0.2915, 0.7882], ["O", 0.5291, 0.2099, 0.899], ["Al", 0.1747, 0.9914, 0.9448], ["Sn", 0.4477, 0.6905, 0.7316], ["Al", 0.3204, 0.662, 0.8233], ["Al", 0.4978, 0.9979, 0.7184], ["Al", 0.5754, 0.4311, 0.7821], ["Sn", 0.72, 0.9966, 0.8328], ["O", 0.9625, 0.8001, 0.7392], ["N", 0.1514, 0.0891, 0.7529], ["Al", 0.8547, 0.7084, 0.7697], ["Sn", 0.4818, 0.2975, 0.9364], ["O", 0.5341, 0.3984, 0.6896], ["O", 0.4702, 0.522, 0.6456], ["Sn", 0.3478, 0.4995, 0.9348], ["O", 0.9211, 0.1121, 0.8221], ["O", 0.799, 0.2005, 0.7474], ["O", 0.5015, 0.4699, 0.8624], ["O", 0.0153, 0.0077, 0.6493], ["O", 0.4995, 0.9734, 0.6478], ["Al", 0.4901, 0.9448, 0.7782], ["N", 0.6457, 0.072, 0.8013], ["Al", 0.5802, 0.3706, 0.8779], ["O", 0.1519, 0.9801, 0.9089], ["O", 0.7277, 0.1219, 0.8655], ["Sn", 0.8602, 0.5532, 0.6788]]}, "definitions": "The barrier for holes is the channel's valence edge less the insulator's, and that for electrons is the insulator's conduction edge less the channel's. By our own rule, the glass's valence edge passes over one filled level for every 20 anions, which in oxides usually puts it 0.2 to 0.7 eV under the highest, and with nitrogen can put it further. Its conduction edge passes over up to as many empty levels that are spread over fewer than ten atoms.", "run_times": ["r²SCAN and HSE06 on the channel's crystal (4 atoms): 11 s on 16 vCPUs (Intel Xeon).", "melt, quench and vibrations of the glass with PET-MAD, 6 runs (126 atoms): 1,376 to 3,179 s each on 4 vCPUs (AMD EPYC, Intel Xeon).", "r²SCAN relaxation of the glass in the DFT code, 6 runs (126 atoms): 186 to 390 s each on 16 vCPUs (Intel Xeon).", "levels of the glass in the DFT code, once with HSE06 and twice with dielectric-dependent PBE0, 6 runs (126 atoms): 310 to 476 s each on 16 vCPUs (Intel Xeon).", "melt and quench of the insulator on the channel with PET-MAD, 10 runs (303 atoms): 723 to 2,277 s each on 16 vCPUs (AMD EPYC, Intel Xeon).", "r²SCAN relaxation of the stack in the DFT code, 10 runs (393 atoms): 369 to 1,063 s each on 16 vCPUs (Intel Xeon)."]}